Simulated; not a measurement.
{"formula": "Ag2CdSiTeSe3", "space_group": "Cm", "property": "point defect", "of": {"defect": "Cd vacancy"}, "method": {"name": "HSE06 supercell at one k-point, with the atoms held where r²SCAN+rVV10 left them after a search in PBEsol, and corrected for its size", "program": "VASP 6.6.1, with our DFT code for the band gap and the permittivities, and pydefect 0.10.1 for the correction"}, "notes": ["Charges from +2 to −2 were calculated, in a supercell of 48 atoms whose images lie 11.1 Å apart. There, at one mean-value k-point, away from Γ, VASP relaxed 26 defect structures with PBEsol, and then, with r²SCAN+rVV10, the best at each charge that the defect held. A relaxation stops, often at its first step in the second functional, once it is predicted to gain under 4 meV more in the first or 8 meV in the second, and that gain is counted. One that runs out of steps may have up to 50 meV left. The size correction (after Kumagai and Oba) uses a static permittivity of 9.7 to 11.2 by axis.", "VASP then ran HSE06 on four of the defect's structures and on the perfect cell, with the atoms held. Those are the states that were stable in r²SCAN or might become so, and the hybrid hasn't tested any other charge. The valence-band top is the perfect cell's highest level, moved by r²SCAN's step from its k-point to the true top, and the gap of 1.2 eV is HSE06's by our DFT code. These values leave out spin–orbit coupling, which hardly changes the ground state's gap.", "The remaining notes are on the crystal's structure and ground state.", "r²SCAN+rVV10 puts Cu's and Ag's filled d levels too high, so such a compound's gap is typically 0.6 to 1.1 eV too narrow, and can close."], "caution": "Some of these results are doubtful; see the notes after them.", "values": {"stable_charges": null, "transition_levels": null}, "structure": {"cell": {"a": 8.453, "b": 8.272, "c": 7.328, "beta": 124.04}, "sites": [["Ag", "4b", 0, 0.2284, 0], ["Cd", "2a", 0.4725, 0, 0.4823], ["Si", "2a", 0.965, 0, 0.4795], ["Te", "2a", 0.3234, 0, 0.7419], ["Se", "2a", 0.8543, 0, 0.7006], ["Se", "4b", 0.3675, 0.2787, 0.2518]], "relaxed_in": "r²SCAN+rVV10", "starting_structure": "a calculated one from the Open Quantum Materials Database"}, "ground_state": {"method": "r²SCAN+rVV10", "program": "our DFT code", "energy_above_hull_meV_per_atom": 62, "magnetic_order": "none"}, "notes_on_the_results": {"notes": ["Its levels in HSE06 aren't settled, since not every run finished soundly.", "Counting from the valence-band top, the study from r²SCAN+rVV10's energies, in the same gap, has (0/−1) at 0.28 eV; (−1/−2) at 0.34 eV.", "These further numbers aren't settled. By HSE06's own states, at +1, 0 and −2, (+1/0) lies 0.00 eV above the valence-band top, and (0/−2) lies 0.33 eV above the valence-band top."], "on_the_method": {"known_error": "This sort of defect wasn't checked systematically, but donors' levels deeper than 0.1 eV were 0.3 eV from measured ones on average, and anion vacancies' 0.5 eV."}}, "run_times": {"this_property": ["Our DFT code, r²SCAN single point, 2 runs (8 atoms): 11 s (45 k-points) and 22 s (180 k-points) on 4 vCPUs (AMD EPYC).", "Our DFT code, r²SCAN single point with band energies (8 atoms, 120 k-points, bands at 195 k-points): 22 s on 16 vCPUs (AMD EPYC).", "Our DFT code, r²SCAN single point with band energies, 2 runs (8 atoms, 120 k-points, bands at 15 k-points): 28 to 32 s each on 4 vCPUs (Intel Xeon).", "Our DFT code, HSE06 single point with band energies (8 atoms, 75 k-points, bands at 1 k-point): 80 s on 16 vCPUs (AMD EPYC).", "Our DFT code, r²SCAN single point with band energies (8 atoms, 100 k-points, bands at 4 k-points): 17 s on 4 vCPUs (AMD EPYC).", "Our DFT code, r²SCAN DFPT Γ-point phonons, permittivity and Born charges with their ground state (8 atoms, 180 k-points, further k-points of its own for the field's response): 2.6 min on 16 vCPUs (AMD EPYC).", "pydefect, finite-size charge corrections, 31 runs: 2 to 3 s each on 4 vCPUs (AMD EPYC), summing to 84 s.", "Its runs, timed or not, include those on the perfect crystal, and the semilocal search for the defect's structures."]}}